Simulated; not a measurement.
{"formula": "MnTaSe4", "space_group": "P2/m", "property": "orbital make-up of the electronic states", "method": {"name": "r²SCAN+rVV10, with Löwdin's projections of the states", "program": "our DFT code", "known_error": "In our tests on 61 crystals, our DFT code and VASP agreed within 0.05 eV on a centre and 1 point on a share nine times in ten, but another choice of orbitals often changes a share by 10 to 60% of itself, and typically moves a centre by 0.1 eV, or by 0.3 for an early metal's d and 0.7 for a metal's p."}, "notes": ["Our DFT code projects the states on free atoms' orbitals, made orthogonal by Löwdin's method, and our own script averages over energy, so counts and shares are approximate.", "A shell's centre is the mean energy of the middle 80% of its filled states, over all its element's atoms, and its marks are the means around their 10% and 90% points. Its count includes its share of the bonds, so a formally empty shell has one too.", "Energies are from the Fermi level, and states are counted down to −12 eV, or −17 for Ta 5d and Se 4p. A shell may have gaps between its marks, so its centre is a mean and needn't be a level. Weight in a distant band can pull a mark far out, and the centre too.", "Densities of states are of both spins, and are converged to about 5%, except beside narrow peaks and in dips. Those at the Fermi level are averaged over about 0.1 eV, so beside a steep edge they take in its tail.", "The rest of the states lies in shells that aren't named, such as most elements' outer s, or in no orbital, as between the atoms. Most metals' empty p shells aren't projected on, so their neighbours' counts and shares take in part of that weight.", "These states are calculated without spin–orbit coupling, which would split Se 4p and Ta 5d.", "The remaining notes are on the crystal's structure and ground state.", "Without a U, r²SCAN+rVV10 can turn an insulating sulfide or selenide with moments into a metal, as r²SCAN did GaV₄S₈ in our tests, though most such metals had no gap in HSE06 either.", "r²SCAN+rVV10 can give a metal moments that are too large, or that the real one lacks, and can choose the wrong order."], "values": {"filled_shells": {"Mn 3d": {"electrons_per_atom": 5.3, "centre_eV": -3.61, "lower_mark_eV": -4.9, "upper_mark_eV": -1.8}, "Ta 5d": {"electrons_per_atom": 3.6, "centre_eV": null, "lower_mark_eV": null, "upper_mark_eV": -1.1}, "Se 4p": {"electrons_per_atom": 4.5, "centre_eV": -3.3, "lower_mark_eV": -5.3, "upper_mark_eV": -1.3}}, "states_at_the_fermi_level_per_eV_per_atom": 0.33, "mean_states_per_eV_per_atom_in_ranges_from_the_fermi_level": {"−1.5 to 0 eV": 0.35, "−0.3 to 0 eV": 0.29, "0 to 0.3 eV": 0.4, "0 to 1.5 eV": 0.54}, "shares_at_the_fermi_level_percent": {"Se 4p": 49, "Ta 5d": 31, "Mn 3d": 16, "the rest": 5}, "states_at_the_fermi_level_per_eV_per_atom_of_its_element": {"Mn 3d": 0.31, "Ta 5d": 0.62, "Se 4p": 0.24}}, "structure": {"cell": {"a": 6.225, "b": 3.577, "c": 6.08, "beta": 89.78}, "sites": [["Mn", "1a", 0, 0, 0], ["Ta", "1e", 0.5, 0.5, 0], ["Se", "2m", 0.3286, 0, 0.2541], ["Se", "2n", 0.1685, 0.5, 0.7562]], "relaxed_in": "r²SCAN+rVV10", "starting_structure": "a calculated one from the Alexandria database"}, "ground_state": {"method": "r²SCAN+rVV10", "program": "our DFT code", "energy_above_hull_meV_per_atom": 26, "magnetic_order": "ferromagnetic"}, "notes_on_the_results": {"notes": ["Part of Ta 5d lies far down, among the s bands, which pull its lower mark down to −9.7 eV, and can pull its centre too, which comes out at −3.81 eV, so neither is given as a value.", "Within 1.5 eV of the Fermi level the density of states, per eV and atom and averaged over about 0.1 eV, is highest (0.76) at +1.00 eV. Within 1.5 eV of the Fermi level it is lowest (0.26) at −0.30 eV."]}, "run_times": {"this_property": ["Our DFT code, r²SCAN+rVV10 single point with density of states (6 atoms, 360 k-points, 2,178-point k-mesh for the density of states, spin-polarised): 53 s on 16 vCPUs (AMD EPYC)."]}}